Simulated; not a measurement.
{"formula": "HgCr2S4", "space_group": "Fd-3m", "property": "relaxed structure and ground state", "method": {"name": "BLYP", "program": "dft", "in_general": "The crystal is relaxed with density functional theory in a plane-wave PAW code, using BLYP, a GGA functional, with spin. DFT starts from a learned potential's guess (PET-MAD or PET-OMat) where that lies near the starting structure, and from the starting structure too where the guess goes far. A few collinear magnetic orders are tried wherever a moment survives, and the relaxation keeps the starting symmetry unless such an order lowers it. All this is at 0 K, for perfectly ordered crystals, without zero-point energy, spin–orbit coupling, a Hubbard U or long-range dispersion forces.", "caveats": ["The ground state's runs didn't search the filling of the open d or f shell, so a state of lower energy, perhaps with a gap, may have been missed."]}, "structure": {"origin_choice": 2, "cell": {"a": 10.543}, "sites": [["Hg", "8a", 0.125, 0.125, 0.125], ["Cr", "16d", 0.5, 0.5, 0.5], ["S", "32e", 0.2672, 0.2672, 0.2672]], "relaxed_in": "BLYP", "starting_structure": "a calculated one from the Materials Project", "before_relaxation": {"space_group": "Fd-3m", "origin_choice": 2, "cell": {"a": 10.3}, "sites": [["Hg", "8a", 0.125, 0.125, 0.125], ["Cr", "16d", 0.5, 0.5, 0.5], ["S", "32e", 0.2659, 0.2659, 0.2659]]}}, "values": {"volume_Å3_per_atom": 20.93, "density_g_per_cm3": 4.91, "formation_energy_eV_per_atom": -0.556, "band_gap_eV": 0.0, "magnetic_order": "ferromagnetic", "net_spin_moment_μB_per_formula_unit": 6.0, "largest_atomic_spin_moment_μB": 2.76}, "notes_on_the_results": {"notes": ["Relaxed HgCr₂S₄: space group Fd-3m, 14 atoms in the primitive cell, 20.93 Å³ per atom, 4.91 g/cm³", "Neighbours: Hg has 4 S at 2.60 Å [HgS₄ tetrahedron]. Cr has 6 S at 2.47 Å [CrS₆ octahedron, angles 81 to 99°]. S has 3 Cr at 2.47 Å and 1 Hg at 2.60 Å. The shortest Cr–Cr distance is 3.73 Å.", "Formation energy: −0.556 eV per atom, from solid Hg (space group R-3m), antiferromagnetic bcc Cr (space group Im-3m) and orthorhombic S₈ (space group Fddd).", "Magnetism: ferromagnetic, with a net moment of 6.00 μB per formula unit (μ₀M = 0.477 T). The moments within atomic spheres, whose radii are about 0.4 of each atom's shortest bond and so grow with it, are Cr 2.76, S −0.05 μB.", "This is the lowest state found from five collinear starts. On the structure relaxed from parallel spins, rougher runs with fewer k-points give the states these energies in meV per Cr, by the share of Cr–Cr pairs that are opposed: parallel, 0; 1/3 at 3.73 Å and 2/3 at 6.46 Å, +7.6; 2/3 at 3.73 Å and 1/3 at 6.46 Å, +30; 2/3 at 3.73 Å and 2/3 at 6.46 Å, +38. With each relaxed and with the full k-points, the best other state lies 7.2 meV per Cr higher. The gap depends on that small lead: on the k-points of the final runs in BLYP, the opposed order at +7.2 meV per Cr has a gap of about 0.8 eV, where this one has none. The list leaves out the state without moments, which lies at +1425.", "Band gap (BLYP): none, as the valence and conduction bands overlap, by at least 0.10 eV. The density of states at the Fermi level, averaged over about 0.1 eV, is under 0.02 per eV per atom. It is a half-metal: the majority spin has a gap of 0.81 eV, with the Fermi level 0.15 eV above the gap's lower edge."]}, "run_times": {"this_calculation": ["BLYP single point, 9 runs: from 7 s (14 atoms, 5×5×5 k-mesh, light settings) to 34 s (28 atoms, 64 k-points, spin-polarised, light settings) on 4 vCPUs (Intel Xeon), summing to 2.5 min.", "BLYP single point (28 atoms, 216 k-points, spin-polarised): 30 s on 16 vCPUs (AMD EPYC).", "BLYP relaxation, 2 runs (spin-polarised): 6 s (14 atoms, 5×5×5 k-mesh, 6 steps) and 3.6 min (28 atoms, 216 k-points, 4 steps) on 16 vCPUs.", "BLYP single point with band energies, 2 runs (14 atoms, 432 k-points, spin-polarised): 11 s (bands at 109 k-points) and 30 s (bands at 47 k-points) on 16 vCPUs.", "BLYP single point with band energies, 3 runs (14 atoms, 432 k-points, spin-polarised): from 13 s (bands at 6 k-points) to 18 s (bands at 7 k-points) on 4 vCPUs (Intel Xeon), summing to 46 s.", "Together these used 91 vCPU-minutes."]}}